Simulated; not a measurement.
{"subject": "Diffusion of Au along the Σ5 (210)[001] symmetric tilt boundary of Mo (bcc)", "series": ["Solutes and the host's own atoms diffusing along the Σ5 (210)[001] symmetric tilt boundary of Mo (bcc), in which the moving element changes", "Diffusion of Au along grain boundaries of Mo (bcc), in which the boundary changes", "Diffusion of Au along the Σ5 (210)[001] symmetric tilt boundary of metals, in which the host changes"], "method": "Plane-wave PAW r²SCAN, at a cutoff of 450 eV, with no spin–orbit coupling, zero-point energy, tunnelling or entropy. The periodic cell has 146 sites and one defect, 7.0 Å from its images. Its size is fixed, as are the atoms at its second boundary, 13.1 Å away. The perfect crystal's cell has 128 sites, and meshes that are about as dense. A learned potential proposed the defect's forms and the hops between them, some of several atoms at once, within about 4.5 Å of the boundary. An optimiser of ours then relaxed on r²SCAN's forces the forms that might be lowest, and the forms and saddles of the lowest routes, aiming at 0.03 eV/Å, on 4 k-points and with a Gaussian smearing of 0.25 eV. Those runs had no spin. It passed by those of the host's hops that the potential, corrected by the case's DFT results, put about 0.3 eV or more under their route's top. For some lesser hop it found only a path that stays under the route's top, and no saddle. Hops in which atoms pass from site to site in a ring round the cell were left out. Each relaxed hop was traced from end to end, in steps that move no atom by more than about 1 Å, so a short one may have no points but its ends and its top. No frequencies were calculated. Each energy is a single point on 24 k-points, with a search for lower electronic states, extrapolated from a smearing of 0.15 eV. There the program solves a few k-points and interpolates to the rest, and the search's trials take a coarser mesh. The other methods are such single points on r²SCAN's deciding structures, on 24 k-points, scaled to their own volume of Mo: PBEsol (330 eV, lengths × 0.9932) and RPBE (330 eV, lengths × 1.008). Lengths, charges and moments are r²SCAN's. A route is a chain of hops that carries Au on without end, at least partly along the named direction, and its migration barrier is its highest point over that defect's lowest form. A guest and its vacancy or extra atom travel together, within about half the cell's width, so routes on which they part are left out. Each activation energy counts from the lowest state in its own cell, so where the boundary binds the mover it can have a higher one than the crystal and still carry more. An activation energy adds the cost of forming that defect from the lowest state of Au in the same cell, with the host's atoms taken from or given to the perfect crystal.", "known_errors": "In random cases without a gap, a second search, twice as hard and on another potential, changed the easiest direction's value by 0.03 eV on average (2% of the mean value), and by over 0.1 eV in 4 of 32, and the other direction's by 0.02 eV on average (1% of the mean value), and by over 0.1 eV in 3 of 32. In tests, mostly of metals' grain boundaries, a new search in a cell of about twice the area changed the easiest direction's value by 0.15 eV on average (8% of the mean value), and by over 0.1 eV in 7 of 12, and the other direction's by 0.13 eV on average (6% of the mean value), and by over 0.1 eV in 3 of 11. One ordered boundary or interface at 0 K isn't a real one, which is more disordered and has many routes.", "lab_check": "This sort missed its lab check, of activation energies in metals. Differences between guests in one metal were off by 0.41 eV, or 148% of their measured size. Differences between metals' self-diffusion were off by 0.50 eV, or 54% of their measured size. Most guests' measurements are of the triple product, which includes segregation, and were compared with the route's top over the guest in the perfect crystal. The median of three of our higher-energy boundaries stood for a polycrystal. Each was taken in its easiest direction, though a real polycrystal needs the harder ones too.", "clean_boundary": {"method": "r²SCAN", "crystal": "bcc", "sigma": 5, "disorientation_deg": 36.87, "energy_J_m2": 2.16, "excess_volume_A": 0.24, "work_of_separation_J_m2": 4.6, "roomiest_hole_radius_A": 2.07, "roomiest_hole_radius_in_the_bulk_A": 1.76, "repeat_in_coincidence_cells": 4, "found_by": "A search of 8,089 trials on interatomic potentials, ranked by the learned PET-MAD, varied the grains' slide, the boundary's number of atoms and its repeat, at the crystal's composition. r²SCAN relaxed the lowest candidates, and this is the lowest of those that ended soundly, or the simplest that ties with it. Another form lies within 3% of its energy."}, "doubts": ["Some of these results are doubtful; see the notes after them."], "in_the_perfect_crystal": [{"defect": "Au on a site", "searched": {"PET-MAD": {"starts": 5, "forms": 1}, "r²SCAN": {"forms": 1}}, "forms": [{"form": "A", "Au": {"neighbours_A": {"Mo": [2.8, 2.8, 2.8, 2.8, 2.8, 2.8, 2.8, 2.8, 3.11, 3.11, 3.11, 3.11, 3.11, 3.11]}, "next_atom_beyond_those_A": 4.46, "Voronoi_volume_A3": 16.3, "from_the_nearest_Mo_site_A": 0.0, "Bader_charge_e": -1.15}, "over_the_lowest_form_eV": {"r²SCAN": 0.0}}], "lowest_form_over_the_lowest_state_of_Au_here_eV": {"r²SCAN": 0.0, "PBEsol": 0.0, "RPBE": 0.0}}, {"defect": "Au in place of Mo, with one Mo vacancy", "searched": {"PET-MAD": {"starts": 25, "forms": 6, "paths": 15}, "r²SCAN": {"forms": 2, "paths": 2}}, "forms": [{"form": "A", "Au": {"neighbours_A": {"Mo": [2.73, 2.73, 2.73, 2.85, 2.85, 2.86, 2.95, 2.95, 2.95, 3.01, 3.29, 3.29, 3.29]}, "next_atom_beyond_those_A": 4.22, "Voronoi_volume_A3": 18.1, "from_the_nearest_Mo_site_A": 0.28, "Bader_charge_e": -1.07}, "emptiest_Mo_site_before_it_was_emptied": {"neighbours_A": {"Mo": [2.73, 2.73, 2.73, 2.73, 2.73, 2.73, 2.73, 2.73, 3.15, 3.15, 3.15, 3.15, 3.15, 3.15]}, "next_atom_beyond_those_A": 4.46, "Voronoi_volume_A3": 15.6}, "nearest_atom_to_that_site_now_A": 2.45, "Au_to_that_A": 2.45, "over_the_lowest_form_eV": {"r²SCAN": 0.0}}, {"form": "B", "Au": {"neighbours_A": {"Mo": [2.79, 2.8, 2.8, 2.8, 2.8, 2.8, 2.81, 2.81, 3.09, 3.09, 3.09, 3.1, 3.13, 3.13]}, "next_atom_beyond_those_A": 4.44, "Voronoi_volume_A3": 16.4, "from_the_nearest_Mo_site_A": 0.03, "Bader_charge_e": -1.14}, "emptiest_Mo_site_before_it_was_emptied": {"neighbours_A": {"Mo": [2.73, 2.73, 2.73, 2.73, 2.73, 2.73, 2.73, 2.73, 3.15, 3.15, 3.15, 3.15, 3.15, 3.15]}, "next_atom_beyond_those_A": 4.46, "Voronoi_volume_A3": 15.6}, "nearest_atom_to_that_site_now_A": 2.68, "Au_to_that_A": 4.43, "over_the_lowest_form_eV": {"r²SCAN": 0.69}}], "lowest_form_over_the_lowest_state_of_Au_here_eV": {"r²SCAN": 2.37, "PBEsol": 2.31, "RPBE": 2.1}, "main_hops": [{"hop": 1, "between_forms": ["A", "A"], "atoms_that_move_A": [["Au", 2.17]], "Au_at_the_top": {"neighbours_A": {"Mo": [2.7, 2.7, 2.7, 2.7, 2.7, 2.7]}, "next_atom_beyond_those_A": 3.37, "Voronoi_volume_A3": 19.7, "Bader_charge_e": -0.93}, "top_over_its_two_ends_eV": {"r²SCAN": [0.65, 0.65]}, "top_over_the_lowest_form_eV": {"r²SCAN": 0.65}}, {"hop": 2, "between_forms": ["A", "B"], "atoms_that_move_A": [["Mo", 2.68]], "Mo_at_the_top": {"neighbours_A": {"Mo": [2.64, 2.64, 2.64, 2.72, 2.72, 2.81, 3.15, 3.15], "Au": [2.93]}, "next_atom_beyond_those_A": 3.61, "Voronoi_volume_A3": 18.9, "Bader_charge_e": 0.18}, "top_over_its_two_ends_eV": {"r²SCAN": [1.45, 0.76]}, "top_over_the_lowest_form_eV": {"r²SCAN": 1.45}}], "lowest_route_in_any_direction": {"hops_in_a_repeat": 7, "repeat_A": 2.74, "highest_hop": 2, "migration_barrier_eV": {"r²SCAN": 1.45, "PBEsol": 1.35, "RPBE": 1.3}}}, {"defect": "Au as an interstitial, or on a site beside an interstitial Mo atom", "not_calculated": "The learned potential put this defect's forms, and any routes that it found, over 1 eV above another's."}], "at_the_boundary": [{"defect": "Au on a site", "searched": {"PET-MAD": {"starts": 43, "forms": 27}, "r²SCAN": {"forms": 4}}, "forms": [{"form": "A", "Au": {"height_A": 1.01, "neighbours_A": {"Mo": [2.88, 2.88, 2.91, 2.93, 2.94, 2.96, 3.03, 3.04, 3.07, 3.09, 3.11, 3.17, 3.2]}, "next_atom_beyond_those_A": 3.59, "Voronoi_volume_A3": 18.8, "from_the_nearest_Mo_site_A": 0.39, "Bader_charge_e": -1.03}, "over_the_lowest_form_eV": {"r²SCAN": 0.0}}, {"form": "B", "Au": {"height_A": 1.02, "neighbours_A": {"Mo": [2.88, 2.88, 2.92, 2.93, 2.94, 2.95, 3.03, 3.04, 3.07, 3.1, 3.1, 3.18, 3.19]}, "next_atom_beyond_those_A": 3.59, "Voronoi_volume_A3": 18.8, "from_the_nearest_Mo_site_A": 0.42, "Bader_charge_e": -1.03}, "over_the_lowest_form_eV": {"r²SCAN": 0.04}}], "lowest_form_over_the_lowest_state_of_Au_here_eV": {"r²SCAN": 0.0, "PBEsol": 0.0, "RPBE": 0.0}}, {"defect": "Au in place of Mo, with one Mo vacancy", "searched": {"PET-MAD": {"starts": 329, "forms": 363, "paths": 753}, "r²SCAN": {"forms": 70, "paths": 34, "further_tops_looked_at": 34}}, "forms": [{"form": "A", "Au": {"height_A": 2.34, "neighbours_A": {"Mo": [2.65, 2.73, 2.74, 2.84, 2.85, 2.87, 2.91, 2.99, 3.03, 3.15, 3.17]}, "next_atom_beyond_those_A": 3.5, "Voronoi_volume_A3": 17.8, "from_the_nearest_Mo_site_A": 0.14, "Bader_charge_e": -1.16}, "emptiest_Mo_site_before_it_was_emptied": {"height_A": 0.29, "neighbours_A": {"Mo": [2.51, 2.57, 2.59, 2.64, 2.72, 2.76, 2.78, 2.94, 3.03]}, "next_atom_beyond_those_A": 3.26, "Voronoi_volume_A3": 15.8}, "nearest_atom_to_that_site_now_A": 1.65, "Au_to_that_A": 2.52, "host_atoms_well_off_their_sites": 4, "over_the_lowest_form_eV": {"r²SCAN": 0.0}}, {"form": "B", "Au": {"height_A": 2.34, "neighbours_A": {"Mo": [2.65, 2.73, 2.74, 2.84, 2.85, 2.88, 2.9, 2.98, 3.02, 3.16, 3.18, 3.49]}, "next_atom_beyond_those_A": 3.97, "Voronoi_volume_A3": 17.8, "from_the_nearest_Mo_site_A": 0.12, "Bader_charge_e": -1.16}, "emptiest_Mo_site_before_it_was_emptied": {"height_A": 0.29, "neighbours_A": {"Mo": [2.51, 2.57, 2.59, 2.64, 2.72, 2.76, 2.78, 2.94, 3.03]}, "next_atom_beyond_those_A": 3.26, "Voronoi_volume_A3": 15.8}, "nearest_atom_to_that_site_now_A": 1.71, "Au_to_that_A": 2.7, "host_atoms_well_off_their_sites": 4, "over_the_lowest_form_eV": {"r²SCAN": 0.03}}, {"form": "C", "Au": {"height_A": 1.09, "neighbours_A": {"Mo": [2.69, 2.7, 2.77, 2.79, 2.81, 2.83, 2.84, 2.96, 3.03, 3.03, 3.15, 3.43]}, "next_atom_beyond_those_A": 4.08, "Voronoi_volume_A3": 17.3, "from_the_nearest_Mo_site_A": 0.5, "Bader_charge_e": -1.22}, "emptiest_Mo_site_before_it_was_emptied": {"height_A": 0.29, "neighbours_A": {"Mo": [2.51, 2.57, 2.59, 2.64, 2.72, 2.76, 2.78, 2.94, 3.03]}, "next_atom_beyond_those_A": 3.26, "Voronoi_volume_A3": 15.8}, "nearest_atom_to_that_site_now_A": 1.54, "Au_to_that_A": 3.45, "host_atoms_well_off_their_sites": 3, "over_the_lowest_form_eV": {"r²SCAN": 0.09}}, {"form": "D", "Au": {"height_A": 0.75, "neighbours_A": {"Mo": [2.84, 2.85, 2.85, 2.85, 2.89, 2.9, 3.02, 3.12, 3.15, 3.24, 3.25, 3.26, 3.5, 3.5]}, "next_atom_beyond_those_A": 3.82, "Voronoi_volume_A3": 19.2, "from_the_nearest_Mo_site_A": 0.93, "Bader_charge_e": -0.99}, "emptiest_Mo_site_before_it_was_emptied": {"height_A": 1.01, "neighbours_A": {"Mo": [2.57, 2.58, 2.64, 2.65, 2.72, 2.75, 2.8, 3.01, 3.05, 3.17, 3.19]}, "next_atom_beyond_those_A": 3.34, "Voronoi_volume_A3": 16.0}, "nearest_atom_to_that_site_now_A": 1.74, "Au_to_that_A": 3.25, "host_atoms_well_off_their_sites": 1, "over_the_lowest_form_eV": {"r²SCAN": 1.32}}, {"form": "E", "Au": {"height_A": 0.21, "neighbours_A": {"Mo": [2.64, 2.66, 2.68, 2.68, 2.75, 2.76, 2.9, 3.07, 3.09]}, "next_atom_beyond_those_A": 3.59, "Voronoi_volume_A3": 18.2, "from_the_nearest_Mo_site_A": 0.67, "Bader_charge_e": -1.1}, "emptiest_Mo_site_before_it_was_emptied": {"height_A": 1.03, "neighbours_A": {"Mo": [2.55, 2.63, 2.65, 2.65, 2.7, 2.73, 2.8, 3.05, 3.08, 3.13, 3.19, 3.26, 3.33]}, "next_atom_beyond_those_A": 4.12, "Voronoi_volume_A3": 15.8}, "nearest_atom_to_that_site_now_A": 2.22, "Au_to_that_A": 2.22, "over_the_lowest_form_eV": {"r²SCAN": 1.46}}, {"form": "F", "Au": {"height_A": 0.23, "neighbours_A": {"Mo": [2.6, 2.65, 2.66, 2.72, 2.79, 2.81, 2.95, 2.97, 3.07, 3.18, 3.31]}, "next_atom_beyond_those_A": 3.94, "Voronoi_volume_A3": 17.2, "from_the_nearest_Mo_site_A": 0.35, "Bader_charge_e": -1.17}, "emptiest_Mo_site_before_it_was_emptied": {"height_A": 1.05, "neighbours_A": {"Mo": [2.58, 2.65, 2.65, 2.66, 2.69, 2.72, 2.86, 2.94, 3.05, 3.11, 3.13, 3.18, 3.3]}, "next_atom_beyond_those_A": 4.13, "Voronoi_volume_A3": 15.7}, "nearest_atom_to_that_site_now_A": 2.03, "Au_to_that_A": 3.23, "host_atoms_well_off_their_sites": 1, "over_the_lowest_form_eV": {"r²SCAN": 1.58}}, {"form": "G", "Au": {"height_A": 0.45, "neighbours_A": {"Mo": [2.58, 2.61, 2.63, 2.66, 2.87, 2.88, 2.89, 2.89, 3.17, 3.34]}, "next_atom_beyond_those_A": 3.73, "Voronoi_volume_A3": 18.2, "from_the_nearest_Mo_site_A": 0.71, "Bader_charge_e": -1.08}, "emptiest_Mo_site_before_it_was_emptied": {"height_A": 1.05, "neighbours_A": {"Mo": [2.58, 2.65, 2.65, 2.66, 2.69, 2.72, 2.86, 2.94, 3.05, 3.11, 3.13, 3.18, 3.3]}, "next_atom_beyond_those_A": 4.13, "Voronoi_volume_A3": 15.7}, "nearest_atom_to_that_site_now_A": 2.22, "Au_to_that_A": 2.22, "over_the_lowest_form_eV": {"r²SCAN": 1.64}}, {"form": "H", "Au": {"height_A": 0.45, "neighbours_A": {"Mo": [2.58, 2.61, 2.62, 2.66, 2.86, 2.89, 2.9, 2.94, 3.22, 3.29]}, "next_atom_beyond_those_A": 3.75, "Voronoi_volume_A3": 18.3, "from_the_nearest_Mo_site_A": 0.79, "Bader_charge_e": -1.07}, "emptiest_Mo_site_before_it_was_emptied": {"height_A": 1.05, "neighbours_A": {"Mo": [2.58, 2.65, 2.65, 2.66, 2.69, 2.72, 2.86, 2.94, 3.05, 3.11, 3.13, 3.18, 3.3]}, "next_atom_beyond_those_A": 4.13, "Voronoi_volume_A3": 15.7}, "nearest_atom_to_that_site_now_A": 2.15, "Au_to_that_A": 2.15, "over_the_lowest_form_eV": {"r²SCAN": 1.65}}, {"form": "I", "Au": {"height_A": 0.99, "neighbours_A": {"Mo": [2.86, 2.87, 2.89, 2.89, 2.95, 3.01, 3.03, 3.07, 3.1, 3.15, 3.17, 3.24]}, "next_atom_beyond_those_A": 3.61, "Voronoi_volume_A3": 20.2, "from_the_nearest_Mo_site_A": 0.42, "Bader_charge_e": -1.0}, "emptiest_Mo_site_before_it_was_emptied": {"height_A": 1.51, "neighbours_A": {"Mo": [2.69, 2.69, 2.76, 2.76, 2.79, 2.8, 2.83]}, "next_atom_beyond_those_A": 3.17, "Voronoi_volume_A3": 17.5}, "nearest_atom_to_that_site_now_A": 2.61, "Au_to_that_A": 2.95, "over_the_lowest_form_eV": {"r²SCAN": 2.03}}], "main_hops": [{"hop": 1, "between_forms": ["H", "F"], "atoms_that_move_A": [["Mo", 1.19], ["Au", 1.1], ["Mo", 1.05], ["Mo", 0.92], ["Mo", 0.88]], "Au_at_the_top": {"height_A": 0.42, "neighbours_A": {"Mo": [2.58, 2.62, 2.66, 2.69, 2.7, 2.73, 2.8, 2.94, 2.98]}, "next_atom_beyond_those_A": 3.55, "Voronoi_volume_A3": 16.9, "Bader_charge_e": -1.19}, "top_over_its_two_ends_eV": {"r²SCAN": [0.11, 0.17]}, "top_over_the_lowest_form_eV": {"r²SCAN": 1.76}}, {"hop": 2, "between_forms": ["one that isn't listed", "F"], "atoms_that_move_A": [["Mo", 2.32], ["Mo", 0.83]], "Mo_at_the_top": {"height_A": 0.03, "neighbours_A": {"Mo": [2.49, 2.53, 2.67, 2.71], "Au": [2.67]}, "next_atom_beyond_those_A": 3.07, "Voronoi_volume_A3": 18.5, "Bader_charge_e": 0.11}, "top_over_the_lowest_form_eV": {"r²SCAN": 2.37}}, {"hop": 3, "between_forms": ["E", "one that isn't listed"], "atoms_that_move_A": [["Mo", 2.34], ["Mo", 1.04]], "Mo_at_the_top": {"height_A": 0.0, "neighbours_A": {"Mo": [2.54, 2.58, 2.62, 2.69, 2.94, 3.2, 3.2, 3.21, 3.23], "Au": [2.8]}, "next_atom_beyond_those_A": 3.74, "Voronoi_volume_A3": 18.7, "Bader_charge_e": 0.13}, "top_over_the_lowest_form_eV": {"r²SCAN": 2.39}}, {"hop": 4, "between_forms": ["E", "G"], "atoms_that_move_A": [["Mo", 2.54]], "Mo_at_the_top": {"height_A": 0.04, "neighbours_A": {"Mo": [2.48, 2.54, 2.65, 2.7], "Au": [2.67]}, "next_atom_beyond_those_A": 3.08, "Voronoi_volume_A3": 18.5, "Bader_charge_e": 0.11}, "top_over_its_two_ends_eV": {"r²SCAN": [0.95, 0.78]}, "top_over_the_lowest_form_eV": {"r²SCAN": 2.41}}, {"hop": 5, "between_forms": ["I", "D"], "atoms_that_move_A": [["Mo", 2.81], ["Au", 2.35], ["Mo", 1.06]], "Au_at_the_top": {"height_A": 0.99, "neighbours_A": {"Mo": [2.77, 2.78, 2.82, 2.85, 2.88, 2.99, 3.04, 3.05, 3.05, 3.18, 3.34, 3.35]}, "next_atom_beyond_those_A": 3.64, "Voronoi_volume_A3": 19.2, "Bader_charge_e": -0.96}, "top_over_its_two_ends_eV": {"r²SCAN": [0.66, 1.36]}, "top_over_the_lowest_form_eV": {"r²SCAN": 2.69}}], "lowest_route_along_[001]": {"hops_in_a_repeat": 30, "repeat_A": {"[001]": 12.6, "[1-20]": 0.0}, "highest_hop": 4, "migration_barrier_eV": {"r²SCAN": 2.41, "PBEsol": 2.45, "RPBE": 2.33}}, "lowest_route_along_[1-20]": {"hops_in_a_repeat": 24, "repeat_A": {"[001]": 0.0, "[1-20]": 7.04}, "highest_hop": 5, "migration_barrier_eV": {"r²SCAN": 2.69, "PBEsol": 2.72, "RPBE": 2.51}}}, {"defect": "Au as an interstitial, or on a site beside an interstitial Mo atom", "searched": {"PET-MAD": {"starts": 336, "forms": 173, "paths": 1532}, "r²SCAN": {"forms": 20, "paths": 14, "further_tops_looked_at": 44}}, "forms": [{"form": "A", "Au": {"height_A": 0.0, "neighbours_A": {"Mo": [2.43, 2.43, 2.67, 2.67, 2.83, 2.83, 2.89, 2.89, 2.94, 2.94]}, "next_atom_beyond_those_A": 3.84, "Voronoi_volume_A3": 15.5, "from_the_nearest_Mo_site_A": 1.76, "Bader_charge_e": -1.3}, "over_the_lowest_form_eV": {"r²SCAN": 0.0}}, {"form": "B", "Au": {"height_A": 0.0, "neighbours_A": {"Mo": [2.43, 2.43, 2.66, 2.67, 2.83, 2.83, 2.89, 2.9, 2.94, 2.94]}, "next_atom_beyond_those_A": 3.83, "Voronoi_volume_A3": 15.5, "from_the_nearest_Mo_site_A": 1.7, "Bader_charge_e": -1.29}, "over_the_lowest_form_eV": {"r²SCAN": 0.1}}, {"form": "C", "Au": {"height_A": 1.17, "neighbours_A": {"Mo": [2.68, 2.68, 2.71, 2.76, 2.76, 2.88, 2.88, 2.92, 2.94, 3.04, 3.08, 3.16, 3.26]}, "next_atom_beyond_those_A": 3.92, "Voronoi_volume_A3": 16.4, "from_the_nearest_Mo_site_A": 0.17, "Bader_charge_e": -1.18}, "Mo_atom_farthest_off_a_site": {"height_A": 0.05, "neighbours_A": {"Mo": [2.3, 2.36, 2.57, 2.65, 2.74, 2.87], "Au": [2.76]}, "next_atom_beyond_those_A": 2.93, "Voronoi_volume_A3": 14.7, "from_the_nearest_Mo_site_A": 1.65}, "Au_to_that_A": 2.76, "host_atoms_well_off_their_sites": 1, "over_the_lowest_form_eV": {"r²SCAN": 0.37}}, {"form": "D", "Au": {"height_A": 0.58, "neighbours_A": {"Mo": [2.62, 2.62, 2.63, 2.66, 2.67, 2.7, 2.72, 2.73, 2.89, 2.98, 3.29]}, "next_atom_beyond_those_A": 4.01, "Voronoi_volume_A3": 15.1, "from_the_nearest_Mo_site_A": 0.78, "Bader_charge_e": -1.3}, "Mo_atom_farthest_off_a_site": {"height_A": 0.09, "neighbours_A": {"Mo": [2.3, 2.38, 2.56, 2.79, 2.82, 2.92], "Au": [2.63]}, "next_atom_beyond_those_A": 3.05, "Voronoi_volume_A3": 15.5, "from_the_nearest_Mo_site_A": 1.62}, "Au_to_that_A": 2.63, "host_atoms_well_off_their_sites": 1, "over_the_lowest_form_eV": {"r²SCAN": 0.43}}, {"form": "E", "Au": {"height_A": 0.25, "neighbours_A": {"Mo": [2.44, 2.49, 2.51, 2.65, 2.73, 2.81]}, "next_atom_beyond_those_A": 3.16, "Voronoi_volume_A3": 16.5, "from_the_nearest_Mo_site_A": 1.81, "Bader_charge_e": -1.14}, "over_the_lowest_form_eV": {"r²SCAN": 0.44}}], "main_hops": [{"hop": 1, "between_forms": ["E", "one that isn't listed"], "atoms_that_move_A": [["Mo", 0.82], ["Au", 0.8]], "Au_at_the_top": {"height_A": 0.25, "neighbours_A": {"Mo": [2.44, 2.49, 2.51, 2.65, 2.73, 2.81]}, "next_atom_beyond_those_A": 3.16, "Voronoi_volume_A3": 16.5, "Bader_charge_e": -1.14}, "top": "Its higher end, as no barrier was found between the two.", "top_over_the_lowest_form_eV": {"r²SCAN": 0.44}}, {"hop": 2, "between_forms": ["B", "one that isn't listed"], "atoms_that_move_A": [["Au", 1.59], ["Mo", 1.2], ["Mo", 1.05], ["Mo", 1.05], ["Mo", 0.92], ["Mo", 0.91]], "Au_at_the_top": {"height_A": 0.23, "neighbours_A": {"Mo": [2.44, 2.47, 2.56, 2.63, 2.73, 2.84, 3.06]}, "next_atom_beyond_those_A": 3.13, "Voronoi_volume_A3": 16.4, "Bader_charge_e": -1.15}, "top_over_the_lowest_form_eV": {"r²SCAN": 0.46}}, {"hop": 3, "between_forms": ["one that isn't listed", "A"], "atoms_that_move_A": [["Au", 3.14], ["Mo", 0.83], ["Mo", 0.82], ["Mo", 0.81], ["Mo", 0.8]], "Au_at_the_top": {"height_A": 0.22, "neighbours_A": {"Mo": [2.43, 2.47, 2.56, 2.63, 2.73, 2.83, 2.96]}, "next_atom_beyond_those_A": 3.12, "Voronoi_volume_A3": 16.4, "Bader_charge_e": -1.15}, "top_over_the_lowest_form_eV": {"r²SCAN": 0.47}}, {"hop": 4, "between_forms": ["B", "E"], "atoms_that_move_A": [["Au", 3.99]], "Au_at_the_top": {"height_A": 0.2, "neighbours_A": {"Mo": [2.43, 2.46, 2.58, 2.63, 2.75, 2.83, 2.91]}, "next_atom_beyond_those_A": 3.11, "Voronoi_volume_A3": 16.4, "Bader_charge_e": -1.15}, "top_over_its_two_ends_eV": {"r²SCAN": [0.43, 0.09]}, "top_over_the_lowest_form_eV": {"r²SCAN": 0.53}}, {"hop": 5, "between_forms": ["C", "D"], "atoms_that_move_A": [["Mo", 2.54], ["Au", 2.52], ["Mo", 2.34]], "Au_at_the_top": {"height_A": 0.82, "neighbours_A": {"Mo": [2.6, 2.61, 2.62, 2.66, 2.66, 2.79, 2.87, 2.95, 3.0]}, "next_atom_beyond_those_A": 3.49, "Voronoi_volume_A3": 16.8, "Bader_charge_e": -1.13}, "top_over_its_two_ends_eV": {"r²SCAN": [1.37, 1.31]}, "top_over_the_lowest_form_eV": {"r²SCAN": 1.74}}, {"hop": 6, "between_forms": ["C", "C"], "atoms_that_move_A": [["Mo", 2.87], ["Mo", 2.78], ["Mo", 2.74]], "Mo_at_the_top": {"height_A": 0.86, "neighbours_A": {"Mo": [2.32, 2.49, 2.49, 2.85, 2.89], "Au": [2.69]}, "next_atom_beyond_those_A": 3.02, "Voronoi_volume_A3": 15.9, "Bader_charge_e": 0.03}, "top_over_its_two_ends_eV": {"r²SCAN": [1.5, 1.5]}, "top_over_the_lowest_form_eV": {"r²SCAN": 1.87}}], "lowest_route_along_[001]": {"hops_in_a_repeat": 5, "repeat_A": {"[001]": 12.6, "[1-20]": 0.0}, "highest_hop": 4, "migration_barrier_eV": {"r²SCAN": 0.53, "PBEsol": 0.4, "RPBE": 0.38}}, "lowest_route_along_[1-20]": {"hops_in_a_repeat": 6, "repeat_A": {"[001]": 0.0, "[1-20]": 7.04}, "highest_hop": 6, "migration_barrier_eV": {"r²SCAN": 1.87, "PBEsol": 1.63, "RPBE": 1.62}}}], "result": {"in the perfect crystal": {"carried_in_r²SCAN_by": "Au in place of Mo, with one Mo vacancy", "activation_energy_eV": {"r²SCAN": 3.82, "PBEsol": 3.65, "RPBE": 3.4}}, "along [001]": {"carried_in_r²SCAN_by": "Au as an interstitial, or on a site beside an interstitial Mo atom", "activation_energy_eV": {"r²SCAN": 2.6, "PBEsol": 2.65, "RPBE": 2.47}}, "along [1-20]": {"carried_in_r²SCAN_by": "Au in place of Mo, with one Mo vacancy", "activation_energy_eV": {"r²SCAN": 3.25, "PBEsol": 3.24, "RPBE": 2.96}}, "segregation_energy_eV_negative_if_bound": {"r²SCAN": -1.36, "PBEsol": -1.28, "RPBE": -1.29}, "easiest_top_over_the_lowest_state_in_the_perfect_crystal_eV": {"r²SCAN": 1.24, "PBEsol": 1.37, "RPBE": 1.18}, "easiest_direction_less_the_perfect_crystal_eV": {"r²SCAN": -1.22, "PBEsol": -1.0, "RPBE": -0.93}, "agreement": "The methods agree on the sign. In r²SCAN, PBEsol and RPBE the activation energy is lower along the boundary. They span 0.29 eV, or 24% of the largest.", "with_the_segregation_energy_counted": {"about": "That difference plus the segregation energy is the change in the activation energy of the flux of Au, while it's dilute and in equilibrium with the perfect crystal. A strongly bound one soon fills its sites, and then gains less.", "easiest_direction_less_the_perfect_crystal_eV": {"r²SCAN": -2.58, "PBEsol": -2.28, "RPBE": -2.22}, "agreement": "The methods agree on the sign. In r²SCAN, PBEsol and RPBE that flux has a lower activation energy along the boundary. They span 0.36 eV, or 14% of the largest."}, "log10_rates": {"about": "The common logarithm of (kT/h) exp(−E/kT), per second, with that activation energy as E. The prefactor is assumed, and entropies and correlation are left out, so it may be off by a few powers of ten.", "at_100_C": {"easiest direction": {"r²SCAN": -22.2, "PBEsol": -22.9, "RPBE": -20.5, "spread": 2.4}, "perfect crystal": {"r²SCAN": -38.7, "PBEsol": -36.4, "RPBE": -33.0, "spread": 5.7}}, "at_400_C": {"easiest direction": {"r²SCAN": -6.3, "PBEsol": -6.7, "RPBE": -5.3, "spread": 1.4}, "perfect crystal": {"r²SCAN": -15.5, "PBEsol": -14.2, "RPBE": -12.3, "spread": 3.2}}}}, "structures": {"of": "Au as an interstitial, or on a site beside an interstitial Mo atom, at the boundary, relaxed in r²SCAN", "cell_A": [[12.6031, 0.0, 0.0], [0.0, 7.0453, 0.0], [0.0, 0.0, 26.1918]], "boundary_at_z_A": 13.1, "symbols": "Mo Mo Mo Mo Mo Mo Mo Mo Mo Mo Mo Mo Mo Mo Mo Mo Mo Mo Mo Mo Mo Mo Mo Mo Mo Mo Mo Mo Mo Mo Mo Mo Mo Mo Mo Mo Mo Mo Mo Mo Mo Mo Mo Mo Mo Mo Mo Mo Mo Mo Mo Mo Mo Mo Mo Mo Mo Mo Mo Mo Mo Mo Mo Mo Mo Mo Mo Mo Mo Mo Mo Mo Mo Mo Mo Mo Mo Mo Mo Mo Mo Mo Mo Mo Mo Mo Mo Mo Mo Mo Mo Mo Mo Mo Mo Mo Mo Mo Mo Mo Mo Mo Mo Mo Mo Mo Mo Mo Mo Mo Mo Mo Mo Mo Mo Mo Mo Mo Mo Mo Mo Mo Mo Mo Mo Mo Mo Mo Mo Mo Mo Mo Mo Mo Mo Mo Mo Mo Mo Mo Mo Mo Mo Mo Mo Mo Au", "lowest_form_A": [[9.45, 1.68, 0.0], [4.4, 1.76, 0.13], [6.96, 1.77, 0.29], [11.81, 4.15, 1.01], [2.4, 4.18, 1.03], [8.64, 4.18, 1.04], [5.54, 4.22, 1.05], [0.78, 6.44, 1.41], [10.29, 6.4, 1.43], [3.93, 6.38, 1.48], [7.13, 6.35, 1.51], [11.78, 6.35, 24.68], [2.38, 6.38, 24.72], [8.61, 6.4, 24.76], [5.52, 6.44, 24.79], [0.76, 4.22, 25.15], [10.26, 4.18, 25.15], [3.9, 4.18, 25.16], [7.09, 4.15, 25.18], [11.94, 1.77, 25.9], [1.9, 1.76, 26.06], [11.85, 1.42, 2.26], [2.46, 1.41, 2.36], [8.69, 1.39, 2.43], [5.56, 1.38, 2.48], [0.85, 3.53, 3.0], [10.27, 3.52, 3.01], [4.01, 3.54, 3.06], [7.13, 3.53, 3.08], [11.88, 5.67, 3.62], [2.43, 5.67, 3.68], [8.72, 5.66, 3.7], [5.58, 5.66, 3.73], [0.86, 0.7, 4.36], [10.32, 0.69, 4.38], [4.01, 0.7, 4.43], [7.15, 0.7, 4.44], [11.9, 2.84, 5.06], [2.45, 2.84, 5.11], [8.74, 2.84, 5.14], [5.59, 2.84, 5.18], [0.89, 4.94, 5.76], [10.33, 4.93, 5.76], [4.04, 4.95, 5.82], [7.18, 4.95, 5.84], [11.92, 7.05, 6.43], [2.47, 0.01, 6.5], [8.76, 7.04, 6.51], [5.61, 0.01, 6.56], [0.92, 2.12, 7.16], [10.34, 2.12, 7.16], [4.05, 2.12, 7.25], [7.18, 2.12, 7.25], [11.94, 4.23, 7.82], [2.49, 4.23, 7.88], [8.77, 4.23, 7.92], [5.63, 4.22, 7.97], [0.93, 6.35, 8.56], [10.36, 6.33, 8.51], [4.08, 6.36, 8.64], [7.22, 6.34, 8.67], [12.0, 1.43, 9.15], [2.5, 1.41, 9.34], [8.79, 1.39, 9.3], [5.64, 1.38, 9.41], [0.91, 3.54, 9.94], [10.38, 3.55, 9.94], [4.05, 3.52, 10.04], [7.24, 3.53, 10.07], [11.98, 5.65, 10.54], [2.49, 5.66, 10.6], [8.87, 5.63, 10.71], [5.64, 5.62, 10.83], [0.97, 0.7, 11.55], [10.64, 0.73, 11.07], [4.06, 0.66, 11.65], [7.12, 0.61, 11.59], [11.95, 2.79, 11.94], [2.41, 2.91, 12.05], [8.79, 2.75, 12.0], [5.58, 2.89, 12.09], [0.73, 5.3, 12.76], [10.86, 4.88, 13.02], [3.15, 5.49, 13.1], [8.05, 4.88, 13.18], [5.58, 5.3, 13.43], [0.73, 2.89, 14.1], [10.12, 2.75, 14.19], [3.9, 2.91, 14.14], [6.96, 2.78, 14.25], [11.79, 0.61, 14.6], [2.24, 0.66, 14.54], [8.27, 0.73, 15.12], [5.33, 0.69, 14.64], [0.66, 5.62, 15.36], [10.04, 5.62, 15.48], [3.82, 5.66, 15.59], [6.92, 5.65, 15.65], [11.67, 3.53, 16.13], [2.25, 3.52, 16.15], [8.53, 3.55, 16.25], [5.39, 3.53, 16.25], [0.66, 1.38, 16.78], [10.11, 1.39, 16.9], [3.8, 1.41, 16.85], [6.9, 1.43, 17.04], [11.69, 6.34, 17.52], [2.23, 6.36, 17.55], [8.55, 6.32, 17.68], [5.37, 6.35, 17.64], [0.68, 4.22, 18.22], [10.14, 4.22, 18.28], [3.81, 4.22, 18.32], [6.97, 4.23, 18.37], [11.72, 2.11, 18.94], [2.25, 2.12, 18.94], [8.56, 2.12, 19.03], [5.39, 2.12, 19.04], [0.69, 0.0, 19.63], [10.15, 7.04, 19.68], [3.83, 0.01, 19.69], [6.99, 7.05, 19.76], [11.73, 4.95, 20.35], [2.27, 4.94, 20.37], [8.58, 4.93, 20.44], [5.42, 4.94, 20.43], [0.71, 2.84, 21.01], [10.17, 2.84, 21.06], [3.85, 2.84, 21.09], [7.0, 2.84, 21.14], [11.75, 0.7, 21.75], [2.29, 0.7, 21.76], [8.59, 0.69, 21.81], [5.44, 0.7, 21.83], [0.73, 5.66, 22.46], [10.18, 5.66, 22.5], [3.87, 5.66, 22.52], [7.02, 5.67, 22.57], [11.78, 3.53, 23.12], [2.29, 3.53, 23.14], [8.64, 3.52, 23.18], [5.46, 3.52, 23.19], [0.74, 1.38, 23.72], [10.22, 1.39, 23.76], [3.84, 1.41, 23.83], [7.05, 1.42, 23.94], [9.46, 0.11, 13.1]], "top_of_the_easiest_route_A": [[9.45, 1.68, 0.0], [4.4, 1.76, 0.13], [6.96, 1.77, 0.29], [11.81, 4.15, 1.01], [2.4, 4.18, 1.03], [8.64, 4.18, 1.04], [5.54, 4.22, 1.05], [0.78, 6.44, 1.41], [10.29, 6.4, 1.43], [3.93, 6.38, 1.48], [7.13, 6.35, 1.51], [11.78, 6.35, 24.68], [2.38, 6.38, 24.72], [8.61, 6.4, 24.76], [5.52, 6.44, 24.79], [0.76, 4.22, 25.15], [10.26, 4.18, 25.15], [3.9, 4.18, 25.16], [7.09, 4.15, 25.18], [11.94, 1.77, 25.9], [1.9, 1.76, 26.06], [11.81, 1.43, 2.26], [2.42, 1.42, 2.35], [8.65, 1.4, 2.43], [5.52, 1.4, 2.47], [0.81, 3.54, 3.01], [10.23, 3.54, 3.02], [3.96, 3.55, 3.05], [7.08, 3.54, 3.07], [11.82, 5.69, 3.63], [2.36, 5.68, 3.67], [8.67, 5.67, 3.69], [5.51, 5.68, 3.71], [0.78, 0.72, 4.37], [10.25, 0.71, 4.39], [3.93, 0.72, 4.42], [7.09, 0.72, 4.43], [11.81, 2.86, 5.07], [2.36, 2.86, 5.11], [8.66, 2.86, 5.12], [5.5, 2.87, 5.16], [0.78, 4.96, 5.76], [10.23, 4.97, 5.77], [3.92, 4.97, 5.81], [7.08, 4.97, 5.82], [11.81, 7.08, 6.45], [2.35, 0.03, 6.5], [8.65, 7.08, 6.5], [5.49, 0.04, 6.52], [0.77, 2.15, 7.18], [10.22, 2.15, 7.17], [3.92, 2.15, 7.23], [7.07, 2.15, 7.22], [11.8, 4.26, 7.84], [2.35, 4.25, 7.9], [8.64, 4.25, 7.87], [5.5, 4.27, 7.92], [0.77, 6.37, 8.56], [10.2, 6.39, 8.57], [3.9, 6.38, 8.62], [7.07, 6.4, 8.62], [11.73, 1.46, 9.21], [2.33, 1.42, 9.31], [8.64, 1.45, 9.33], [5.51, 1.45, 9.32], [0.75, 3.6, 9.96], [10.2, 3.57, 9.96], [3.91, 3.59, 10.02], [7.09, 3.56, 10.01], [11.73, 5.69, 10.58], [2.34, 5.62, 10.69], [8.65, 5.7, 10.58], [5.57, 5.69, 10.7], [0.43, 0.78, 11.2], [10.15, 0.73, 11.59], [4.14, 0.74, 11.38], [7.09, 0.73, 11.66], [11.75, 2.9, 12.0], [2.3, 2.86, 11.94], [8.67, 2.92, 12.06], [5.55, 2.92, 12.05], [0.02, 5.25, 13.05], [10.14, 5.34, 12.81], [2.55, 4.74, 13.61], [7.55, 5.4, 12.96], [5.07, 5.34, 13.23], [0.83, 2.73, 14.15], [10.28, 2.9, 14.11], [3.99, 2.7, 14.19], [7.07, 2.92, 14.14], [11.83, 0.59, 14.56], [2.51, 0.68, 15.24], [8.73, 0.62, 14.52], [5.6, 0.64, 14.62], [0.84, 5.59, 15.57], [10.29, 5.61, 15.38], [4.0, 5.6, 15.66], [7.09, 5.63, 15.5], [11.87, 3.5, 16.14], [2.4, 3.48, 16.3], [8.69, 3.5, 16.15], [5.53, 3.49, 16.22], [0.79, 1.37, 16.94], [10.27, 1.36, 16.77], [4.04, 1.38, 17.02], [7.14, 1.37, 16.83], [11.83, 6.32, 17.55], [2.39, 6.28, 17.72], [8.7, 6.33, 17.53], [5.58, 6.32, 17.62], [0.8, 4.19, 18.31], [10.26, 4.2, 18.23], [3.98, 4.19, 18.36], [7.14, 4.2, 18.29], [11.81, 2.09, 18.96], [2.39, 2.09, 19.05], [8.68, 2.1, 18.94], [5.57, 2.09, 19.02], [0.79, -0.02, 19.7], [10.24, 7.03, 19.63], [3.98, -0.03, 19.75], [7.12, 7.03, 19.69], [11.82, 4.93, 20.37], [2.38, 4.91, 20.44], [8.68, 4.92, 20.37], [5.55, 4.92, 20.43], [0.78, 2.82, 21.06], [10.24, 2.82, 21.03], [3.96, 2.81, 21.12], [7.11, 2.82, 21.1], [11.81, 0.68, 21.76], [2.38, 0.68, 21.8], [8.66, 0.68, 21.77], [5.54, 0.68, 21.83], [0.78, 5.64, 22.49], [10.24, 5.64, 22.47], [3.95, 5.65, 22.54], [7.1, 5.66, 22.54], [11.82, 3.51, 23.12], [2.34, 3.51, 23.16], [8.68, 3.52, 23.16], [5.51, 3.51, 23.19], [0.77, 1.37, 23.73], [10.25, 1.38, 23.75], [3.89, 1.39, 23.85], [7.1, 1.41, 23.92], [2.13, 7.24, 12.89]]}, "notes_on_the_results": {"doubts": ["For Au in place of Mo, with one Mo vacancy, at the boundary: in this narrow cell it can travel through its periodic image, by a closed row of displaced atoms or by leaving a part of itself behind, which is no lone defect's route. Such forms, and the hops whose proposed paths do so, were set aside. ", "For Au in place of Mo, with one Mo vacancy, at the boundary: its highest hop along [1-20] moves 3 atoms at once, by 6.2 Å in all, in a cell only 7.0 Å wide, so its barrier may depend on that width.", "For Au as an interstitial, or on a site beside an interstitial Mo atom, at the boundary: in this narrow cell it can travel through its periodic image, by a closed row of displaced atoms or by leaving a part of itself behind, which is no lone defect's route. Such forms, and the hops whose proposed paths do so, were set aside. ", "For Au as an interstitial, or on a site beside an interstitial Mo atom, at the boundary: its highest hop along [1-20] moves 3 atoms at once, by 8.4 Å in all, in a cell only 7.0 Å wide, so its barrier may depend on that width."]}, "run_times": ["search for forms and paths on the learned potential PET-MAD, 46 runs (127 to 147 atoms): 2 to 2,758 s each on 8 vCPUs (AMD EPYC, AMD EPYC 9755, Intel Xeon).", "search for forms and paths on the learned potential PET-MAD, 4 runs (145 to 147 atoms): 2,693 to 6,213 s each on 16 vCPUs (AMD EPYC, Intel Xeon).", "force constants on the learned potential PET-MAD, from which DFT's optimiser starts, 44 runs (145 to 147 atoms): 46 to 444 s each on 8 vCPUs (AMD EPYC, AMD EPYC 9755, Intel Xeon).", "r²SCAN relaxations of forms, paths and saddles in the DFT code, 55 runs (145 to 147 atoms): 23 to 325 s each on one H100.", "r²SCAN single point, with a search for lower electronic states, in the DFT code, 31 runs (127 to 147 atoms): 32 to 57 s each on one H100.", "PBEsol stresses of the perfect crystal, for its lattice, in the DFT code (1 atoms): 5 s on 16 vCPUs (AMD EPYC).", "PBEsol single point, with a search for lower electronic states, in the DFT code, 15 runs (127 to 147 atoms): 22 to 42 s each on one H100.", "RPBE stresses of the perfect crystal, for its lattice, in the DFT code (1 atoms): 4 s on 16 vCPUs (AMD EPYC).", "RPBE single point, with a search for lower electronic states, in the DFT code, 15 runs (127 to 147 atoms): 17 to 29 s each on one H100.", "r²SCAN single point, with a search for lower electronic states, in the DFT code (146 atoms): 46 s on one H200.", "r²SCAN relaxations of forms, paths and saddles in the DFT code, 5 runs (127 to 128 atoms): 432 to 1,689 s each on 8 vCPUs (AMD EPYC 9755).", "r²SCAN single point, with a search for lower electronic states, in the DFT code (128 atoms): 265 s on 16 vCPUs (AMD EPYC).", "PBEsol single point, with a search for lower electronic states, in the DFT code (128 atoms): 200 s on 16 vCPUs (AMD EPYC).", "RPBE single point, with a search for lower electronic states, in the DFT code (128 atoms): 136 s on 16 vCPUs (AMD EPYC)."]}